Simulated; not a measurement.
{"formula": "CdF2", "space_group": "Fm-3m", "property": "the elastic constants, and the bulk, shear and Young's moduli", "method": {"name": "small strains, starting from the crystal as relaxed in PBE", "program": "our DFT code", "run_in": "PBE", "as_run": ["Our DFT code strained the relaxed crystal, in PBE."], "in_general": "The cell is strained slightly along each independent direction, its atoms are relaxed, and the elastic constants are read from the stresses, in the ground state's own method and magnetic order. The moduli are Hill's means for a dense polycrystal at 0 K. They say how a perfect crystal gives at first, and nothing of when it yields or breaks. Our DFT code, VASP or ABINIT gives the forces and stresses, and our own scripts fit the constants to them. Outside our DFT code they also relax the atoms, and they correct VASP's stress for its cutoff."}, "notes": ["Our DFT code strained the relaxed crystal, in PBE."], "caution": "Some of these results are doubtful; see the notes after them.", "values": {"bulk_modulus_in_GPa": 94, "shear_modulus_in_GPa": 26, "Young's_modulus_in_GPa": 73}, "structure": {"cell": {"a": 5.481}, "sites": [["Cd", "4a", 0, 0, 0], ["F", "8c", 0.25, 0.25, 0.25]], "relaxed_in": "PBE", "starting_structure": "a measured one from the Crystallography Open Database"}, "notes_on_the_results": {"notes": ["Elastic constants in GPa (atoms relaxed under strains of about 1%): C₁₁ = 164, C₁₂ = 58.4, C₄₄ = 16.0.", "A polycrystal, by Hill's mean: bulk modulus 93.5 GPa, shear modulus 26.5 GPa, Young's modulus 72.5 GPa, Poisson's ratio 0.37. The crystal is so anisotropic that the mean is only a rough guide, since Reuss's and Voigt's bounds put the shear modulus between 22.2 and 30.7 GPa."]}, "run_times": {"this_calculation": ["Our DFT code, PBE relaxation in a fixed cell for the elastic constants, 2 runs (3 atoms, 432 k-points, 3 steps): 4 s each on 4 vCPUs (Intel Xeon)."]}}